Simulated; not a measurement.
{"formula": "Ni2CoSe4", "space_group": "Cm", "property": "magnetic ground state among collinear orders", "method": {"name": "r²SCAN", "program": "dft", "known_error": "On metals of V to Ni other than oxides and halides in our tests, it told rightly whether a magnet has a net moment or is an antiferromagnet in 82 of 96, made strong magnets' net moments 14% too large on average, and gave moments to 13 of 22 that have no magnetic order. Its competing phases and elements may have used any of our builds. Put on one zero, their energies agreed within 0.13 meV per atom in nine of ten, but about one magnetic run in fifty ended in another state."}, "notes": ["The moments are spins alone, and a site's is that within a sphere whose radius is about 0.4 of its atom's shortest bond.", "A label such as Ni1 counts that element's sites, in the structure's order.", "Moments that are too large can reverse the polarisation's sign, as they do in iron.", "In our tests r²SCAN made most magnetic metals' net moments too large, a few by over half. A weak moment can be several times too large, and even a large one may not be real.", "Without a U, r²SCAN can turn an insulating sulfide or selenide with moments into a metal, as r²SCAN did GaV₄S₈ in our tests, though most such metals had no gap in HSE06 either."], "caution": "Some of these results are doubtful; see the notes after them.", "structure": {"cell": {"a": 12.253, "b": 3.577, "c": 6.17, "beta": 119.54}, "sites": [["Ni", "2a", 0, 0, 0], ["Ni", "2a", 0.255, 0, 0.2803], ["Co", "2a", 0.5176, 0, 0.551], ["Se", "2a", 0.1338, 0, 0.8091], ["Se", "2a", 0.3856, 0, 0.7262], ["Se", "2a", 0.6235, 0, 0.304], ["Se", "2a", 0.8943, 0, 0.2528]], "relaxed_in": "r²SCAN", "starting_structure": "a calculated one from the Materials Project"}, "values": {"magnetic_order": "ferrimagnetic", "kind_of_order_is_decided_in_this_method": true, "net_moment_μB_per_formula_unit": 0.18, "magnetisation_T": 0.018, "site_moments_μB": {"Ni1": -0.69, "Ni2": 0.79}, "spin_polarisation_at_fermi_level_percent": -31, "list_of_orders": [{"order": "the ground state's order (spins opposed in all of the Ni1–Ni2 pairs at 2.72 Å, none of the Ni1–Ni1 pairs at 3.58 Å, all of the Ni1–Ni2 pairs at 4.33 Å, all at 4.50 Å and none of the Ni1–Ni1 pairs at 6.17 Å)", "energy_meV_per_magnetic_atom": 0}, {"order": "spins opposed in all of the Ni1–Ni2 pairs at 2.72 Å, none of the Ni1–Ni1 pairs at 3.58 Å, all of the Ni1–Ni2 pairs at 4.33 Å, half at 4.50 Å and all of the Ni1–Ni1 pairs at 6.17 Å", "energy_meV_per_magnetic_atom": 8.6}, {"order": "spins opposed in all of the Ni1–Ni2 pairs at 2.72 Å, none of the Ni1–Ni1 pairs at 3.58 Å, none of the Ni1–Ni2 pairs at 4.33 Å, all at 4.50 Å and all of the Ni1–Ni1 pairs at 6.17 Å", "energy_meV_per_magnetic_atom": 21}]}, "ground_state": {"method": "r²SCAN", "program": "dft", "energy_above_hull_meV_per_atom": 56}, "notes_on_the_results": {"notes": ["By their coarse meshes of k-points, the list's energies can be several meV off.", "The polarisation is averaged over about 0.1 eV, and is negative since it favours the minority spin.", "The crystal lies 56 meV per atom above another structure of this formula, one built by analogy with a form of Ni₂CoS₄, in space group Imma.", "Spins are opposed in all of the Ni1–Ni2 pairs at 2.72 Å and in none of the Ni1–Ni1 pairs at 3.58 Å.", "This is the lowest state found from 30 collinear starts. The list's distances and energies, per Ni, are from rougher runs with fewer k-points, on the structure relaxed from parallel spins. Some spins of a parallel start turned over by themselves, so there is no relaxed parallel state to compare with. The list leaves out further states, from +26 up."]}}